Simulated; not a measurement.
{"formula": "InGeTe3", "space_group": "R-3", "property": "Seebeck coefficient against doping and temperature", "of": {"carriers": "holes"}, "method": {"name": "Boltzmann equation at a constant relaxation time, on r²SCAN's bands with spin–orbit coupling and without rVV10", "program": "The DFT code and BoltzTraP2 26.3.1", "known_error": "In our tests on 18 doped crystals with gaps under 1 eV in r²SCAN, it missed 76 measured coefficients by 24 μV/K in the median, and nine in ten by under 100."}, "notes": ["BoltzTraP2 interpolated the bands from 371 k-points that symmetry leaves distinct, and misses further points near the edges by about 1 meV.", "Each mass is that of one parabolic band with as many holes and the same conductivity or Seebeck coefficient. Those are of the holes alone, and count the undoped crystal's own among them.", "While one sign of carrier conducts, the coefficient depends on how the relaxation time changes with energy, and not on its length. The second set of values has scattering in proportion to the density of states, which in doped crystals missed measurements by more, nearly always falling short, and sometimes had the wrong sign.", "Doping only moves the Fermi level in the static crystal's bands, which is crude at 10²¹ per cm³. Phonon drag and polarons are left out, and whether the crystal can be so doped or so heated isn't calculated.", "The remaining notes are on the crystal's structure and ground state.", "Without spin–orbit coupling, a narrow gap in r²SCAN+rVV10 of a compound of Sb, Te, Hg or Tl can be too wide as well as too narrow.", "With spin–orbit coupling a gap in r²SCAN+rVV10 is usually too narrow, so it needn't be nearer the real one than the gap without."], "caution": "Some of these results are doubtful; see the notes after them.", "values": {"net_doping_per_cm3": [1e+18, 1e+19, 1e+20, 1e+21], "seebeck_coefficient_microvolt_per_K": {"300 K": [434, 245, 116, 56], "600 K": [586, 397, 224, 93], "900 K": [19, 429, 288, 122]}, "seebeck_coefficient_with_scattering_by_density_of_states_microvolt_per_K": {"300 K": [357, 167, 16, -17], "600 K": [472, 280, 98, -14], "900 K": [63, 327, 170, 16]}, "seebeck_coefficient_by_axis_microvolt_per_K": {"a": {"300 K": [432, 242, 108, 47], "600 K": [575, 384, 210, 81], "900 K": [60, 423, 275, 112]}, "c": {"300 K": [576, 405, 321, 97], "600 K": [730, 557, 356, 141], "900 K": [-158, 468, 370, 164]}}, "conductivity_over_relaxation_time_1e18_per_ohm_m_s": {"300 K": [0.092, 0.88, 6.4, 33], "600 K": [0.053, 0.51, 4.4, 26], "900 K": [0.13, 0.34, 3.0, 20]}, "conductivity_over_relaxation_time_by_axis_1e18_per_ohm_m_s": {"a": {"300 K": [0.14, 1.3, 9.2, 39], "600 K": [0.073, 0.71, 6.0, 31], "900 K": [0.16, 0.44, 3.9, 24]}, "c": {"300 K": [0.0041, 0.043, 0.71, 19], "600 K": [0.011, 0.11, 1.3, 15], "900 K": [0.075, 0.14, 1.2, 12]}}, "undoped_seebeck_coefficient_microvolt_per_K": {"600 K": -124, "900 K": -144}, "undoped_seebeck_coefficient_with_scattering_by_density_of_states_microvolt_per_K": {"600 K": 21, "900 K": -70}, "undoped_seebeck_coefficient_by_axis_microvolt_per_K": {"a": {"600 K": -27, "900 K": -103}, "c": {"600 K": -548, "900 K": -299}}, "undoped_conductivity_over_relaxation_time_1e18_per_ohm_m_s": {"600 K": 0.0063, "900 K": 0.14}, "undoped_conductivity_over_relaxation_time_by_axis_1e18_per_ohm_m_s": {"a": {"600 K": 0.0077, "900 K": 0.16}, "c": {"600 K": 0.0035, "900 K": 0.085}}, "undoped_carriers_of_each_sign_per_cm3": {"600 K": 5.2e+16, "900 K": 1.6e+18}, "fermi_level_below_the_valence_band_top_eV": {"300 K": [-0.06, 0.0, 0.09, 0.22], "600 K": [-0.22, -0.1, 0.03, 0.2], "900 K": [-0.35, -0.23, -0.05, 0.16]}, "conductivity_mass_in_electron_masses": {"300 K": [0.31, 0.32, 0.44, 0.87], "600 K": [0.54, 0.55, 0.64, 1.1], "900 K": [0.88, 0.88, 0.94, 1.4]}, "seebeck_mass_in_electron_masses": {"300 K": [0.63, 0.65, 0.93, 1.9], "600 K": [1.1, 1.1, 1.3, 1.7], "900 K": [1.4, 1.4, 1.4, 1.5]}, "highest_power_factor_over_relaxation_time_1e10_W_per_m_K2_s": {"300 K": 14, "600 K": 28, "900 K": 35}, "doping_at_that_power_factor_per_cm3": {"300 K": 4e+20, "600 K": 4e+20, "900 K": 5e+20}, "seebeck_coefficient_at_that_power_factor_microvolt_per_K": {"300 K": 86, "600 K": 142, "900 K": 175}, "with_a_coefficient_of_at_least_100_microvolt_per_K": {"highest_power_factor_over_relaxation_time_1e10_W_per_m_K2_s": {"300 K": 12}, "doping_at_that_power_factor_per_cm3": {"300 K": 2e+20}, "seebeck_coefficient_at_that_power_factor_microvolt_per_K": {"300 K": 101}}, "gap_of_these_bands_eV": 0.74}, "structure": {"cell": {"a": 7.144, "c": 21.591}, "sites": [["In", "6c", 0, 0, 0.1664], ["Ge", "6c", 0, 0, 0.4442], ["Te", "18f", 0.0012, 0.348, 0.4119]], "relaxed_in": "r²SCAN+rVV10", "starting_structure": "a calculated one from the Open Quantum Materials Database"}, "ground_state": {"method": "r²SCAN+rVV10", "program": "dft", "energy_above_hull_meV_per_atom": 0, "magnetic_order": "none"}, "notes_on_the_results": {"notes": ["The undoped crystal's own electrons and holes change the coefficient by 10 μV/K or more up to 10¹⁹ per cm³ at 900 K, and the second set's often at heavier doping and lower temperature too. Those values hang on the gap, and on giving electrons and holes the same relaxation time. r²SCAN usually makes a gap too narrow. HSE06 gives these bands a gap of 0.95 eV.", "The bands have a gap of 0.74 eV, against a gap of 0.89 eV without spin–orbit coupling.", "Within 0.3 eV of their top, the valence bands have maxima at the zone-boundary point k = (0, 0, 1.5) (one valley) and at the zone-boundary point k = (0, 0.5, 1) (3 valleys, 0.13 eV lower). Here k is in the reciprocal axes of the conventional cell. Valleys with a barrier of under 15 meV between them count as one.", "The undoped values hang on the gap, and the coefficient above all on the assumption that electrons and holes have the same relaxation time. At 600 K the two sets disagree even in its sign, so the bands alone don't settle it. At 600 K they hold only for a perfect crystal, since a real one's defects can outnumber so few carriers. At 300 K the gap is too wide for the sums to give them.", "The values without an axis are for grains of all orientations side by side. It can conduct under 5% as well along c as it does at best, so the coefficient there is of little use, and a few carriers of the other sign can set it.", "The highest power factor is sought among the dopings of 10¹⁷ to 10²¹ per cm³ that give the coefficient the carriers' own sign, and leave the Fermi level within 0.5 eV of the gap. At 300 K its coefficient is under 100 μV/K in size, so the carriers' own conduction of heat would leave a poor thermoelectric."]}, "run_times": {"this_property": ["r²SCAN single point, 2 runs (10 atoms): 7 s (50 k-points) and 13 s (128 k-points) on 4 vCPUs (AMD EPYC).", "r²SCAN single point with band energies, 2 runs (10 atoms, 81 k-points): 7 s (bands at 60 k-points) and 8 s (bands at 88 k-points) on 16 vCPUs (AMD EPYC).", "r²SCAN single point with band energies, 4 runs (10 atoms, 81 k-points): from 10 s (bands at 7 k-points) to 23 s (bands at 19 k-points) on 4 vCPUs, summing to 56 s.", "r²SCAN+SOC single point with band energies, 4 runs (10 atoms, 4×4×4 k-mesh): from 12 s (bands at 26 k-points) to 72 s (bands at 204 k-points) on 16 vCPUs (AMD EPYC), summing to 2.5 min.", "BoltzTraP2, band interpolation and Boltzmann transport (10 atoms, 10 bands, 371 irreducible k-points): 13 s on 4 vCPUs (AMD EPYC).", "BoltzTraP2, band interpolation and search for valleys (10 atoms, 10 bands, 371 irreducible k-points): 10 s on 4 vCPUs (AMD EPYC).", "Together these used 51 vCPU-minutes."]}}